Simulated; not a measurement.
{"formula": "La6TeSe3S2", "space_group": "C2/m", "property": "band gap", "method": {"name": "HSE06, without phonons or spin–orbit coupling", "program": "dft", "known_error": "In our tests HSE06 closed several narrow gaps, of up to 0.3 eV, and an optical one of 0.75 eV. A zero can also be false where the real crystal has a lower symmetry."}, "notes": ["The calculation keeps the crystal's symmetry, so it could miss a gap that needs orbitals or charges to order, or atoms to pair."], "values": {"band_gap_eV": 0.0, "band_gap_with_spin_orbit_eV": null}, "structure": {"cell": {"a": 18.721, "b": 4.283, "c": 8.633, "beta": 103.1}, "sites": [["La", "4i", 0.17, 0, 0.5748], ["La", "4i", 0.1732, 0, 0.1009], ["La", "4i", 0.4926, 0, 0.7317], ["Te", "2a", 0, 0, 0], ["Se", "2c", 0, 0, 0.5], ["Se", "4i", 0.3379, 0, 0.1673], ["S", "4i", 0.3308, 0, 0.6635]], "relaxed_in": "r²SCAN+rVV10", "starting_structure": "a calculated one from the Alexandria database"}, "ground_state": {"method": "r²SCAN+rVV10", "program": "dft", "energy_above_hull_meV_per_atom": 32, "band_gap_eV": 0.0, "band_gap_with_spin_orbit_eV": 0.0, "magnetic_order": "none"}, "notes_on_the_results": {"notes": ["HSE06 with spin–orbit coupling wasn't run, since so plain a metal would have no gap with it either."]}, "run_times": {"this_property": ["HSE06 single point with band energies (12 atoms, 64 k-points, bands at 13 k-points): 50 s on 16 vCPUs (AMD EPYC)."]}}